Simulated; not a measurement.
{"material": "amorphous As₃₈Si₂₉Se₃₃", "family": "selector and phase-change alloys", "design": {"base": "As", "second": "Se", "second_percent": 33, "third": "Si", "third_percent": 29, "fourth": null, "fourth_percent": 0}, "nominal_atomic_percent": {"As": 38.0, "Se": 33.0, "Si": 29.0}, "method": "One cell of this glass, which learned potentials quenched from the melt and DFT then relaxed. One cell's values scatter about the glass's. The melts were cooled under a load, which was chosen to bring six trial glasses near their measured densities. So fast a quench leaves more disorder than a real glass has, and the composition may really crystallise or unmix. VASP then calculated the cells in r²SCAN+rVV10 at one k-point, without spin. A cell counts as relaxed if no force is over 0.15 eV/Å. A learned potential proposes how the ions follow a strain or a field, and directions in which it slides are pinned. That can leave one cell's modulus a fifth too high. The moduli are Voigt's averages, an upper bound. Neighbours are counted within 0.4 Å of the sum of their covalent radii but not across four-membered rings, and their means are over the atoms. The mean bond length averages each kind of bond's median. The formation energy is from the elements' crystals and molecules, whose runs had their own cutoff and k-meshes, with no correction. The electrons' responses are plain r²SCAN's. The spectrum is of independent electrons on a finer mesh, with the empty bands raised by HSE06's shift. Tauc's line is fitted where α is 100,000 to 400,000 per cm. The index is at 1550 nm, from that spectrum alone. The index leaves out the defects' absorption, below the Tauc gap or under 0.25 eV in r²SCAN. A nearly gapless cell's index can be a fifth from the others'.", "check_against_measurements": {"summary": "Against measurements on chalcogenide films and glasses, this method's mean error, and its root-mean-square error in a change, were: density 3% low and 4% (32 cases, and 1 with no value); Young's modulus 14% low and 20% (32 cases); index 7% high and 11% (18 cases); dielectric constant κ 4% high and 24% (8 cases, and 2 with no value); Tauc gap 22% low and 29% (27 cases). Over amorphous materials of all sorts, they were 1% high and 2% for 50 bond lengths, and 1% high and 13% for 53 coordination numbers. Between like materials the Tauc gap did no better than predicting no change. There were too few cases to judge dielectric constant κ. No formation energy or thermal conductivity was compared.", "properties": {"density": {"bar": "met", "least_change_taken_as_resolved": "10%"}, "Young's modulus": {"bar": "missed, with an error in a change of 20%, against a bar of 13% and 44% for predicting no change", "least_change_taken_as_resolved": "22%"}, "refractive index": {"bar": "missed, with an error in a change of 11%, against a bar of 3.5% and 22% for predicting no change", "least_change_taken_as_resolved": "13%"}, "mean bond length": {"bar": "missed, with an error in a change of 2.7% among films, against a bar of 2% and 22% for predicting no change", "least_change_taken_as_resolved": "4%"}, "mean coordination number": {"bar": "missed, with an error in a change of 13% (15% among films), against a bar of 10% and 69% for predicting no change", "least_change_taken_as_resolved": "17%"}}, "failed": {"Tauc gap, between like materials": "an error in a change of 29%, against a bar of 9% and 24% for predicting no change"}}, "atoms_in_the_cell": {"As": 38, "Se": 33, "Si": 29}, "density_g_per_cm3": 3.835, "youngs_modulus_gpa": 25.198, "mean_coordination": 2.96, "mean_bond_length_angstrom": 2.382, "formation_energy_ev_per_atom": -0.115, "bulk_modulus_gpa": 19.062, "shear_modulus_gpa": 9.845, "failures": [], "structure_from_the_learned_potential": {"cubic_cell_side_angstrom": 13.987, "positions_angstrom": {"As": [[10.838, 3.364, 2.392], [6.393, 2.553, 5.663], [4.311, 6.081, 1.228], [4.962, 1.238, 4.096], [4.118, 9.374, 12.814], [3.551, 3.725, 0.889], [5.355, 6.954, 9.676], [9.04, 7.742, 4.603], [5.826, 0.343, 13.347], [8.203, 0.503, 12.488], [10.772, 13.846, 3.992], [10.667, 2.236, 4.655], [7.896, 4.192, 4.639], [0.027, 8.589, 3.012], [3.477, 3.605, 10.24], [6.163, 5.81, 5.512], [8.067, 10.531, 8.141], [6.219, 6.084, 11.821], [8.498, 2.079, 8.892], [4.075, 0.771, 7.916], [13.954, 10.792, 4.067], [7.398, 12.617, 9.296], [6.447, 10.083, 12.054], [3.028, 1.427, 5.701], [6.766, 3.909, 8.964], [9.462, 6.264, 10.863], [5.757, 3.663, 11.254], [9.344, 12.469, 13.079], [12.719, 2.073, 5.9], [10.847, 13.102, 7.962], [2.415, 10.726, 4.419], [2.89, 6.563, 3.248], [13.076, 13.868, 4.991], [6.706, 6.272, 1.622], [12.971, 10.228, 6.217], [10.454, 6.974, 2.681], [13.117, 12.604, 7.108], [7.898, 0.961, 6.733]], "Se": [[5.772, 12.248, 0.551], [2.502, 8.139, 6.762], [9.672, 8.668, 11.044], [0.49, 9.728, 9.488], [2.323, 11.756, 6.604], [0.533, 1.91, 13.069], [7.862, 3.485, 0.477], [8.505, 8.763, 0.744], [1.217, 4.609, 7.018], [4.144, 10.671, 9.222], [10.401, 10.798, 8.518], [10.157, 5.933, 13.165], [10.976, 10.861, 2.892], [1.39, 9.519, 1.214], [11.914, 7.083, 7.967], [13.693, 2.444, 9.378], [7.963, 0.306, 2.373], [12.916, 13.27, 11.427], [0.72, 3.248, 3.543], [11.002, 2.629, 11.575], [13.346, 12.91, 1.24], [4.681, 13.789, 11.279], [12.129, 9.146, 13.808], [13.926, 5.446, 0.923], [5.852, 12.204, 5.719], [11.095, 1.573, 0.811], [12.096, 5.948, 4.256], [5.766, 9.246, 3.885], [13.264, 6.744, 11.223], [2.762, 12.632, 2.985], [2.217, 12.464, 13.311], [2.323, 6.356, 12.111], [10.167, 3.513, 7.92]], "Si": [[4.886, 9.053, 10.613], [6.834, 7.229, 3.798], [12.905, 4.429, 2.736], [11.827, 8.886, 2.086], [8.012, 11.436, 5.925], [4.745, 3.306, 2.933], [8.031, 12.412, 0.954], [6.123, 13.584, 7.514], [8.815, 1.417, 0.577], [1.367, 11.822, 1.35], [3.291, 3.747, 6.371], [0.26, 13.632, 13.258], [8.827, 10.588, 2.132], [4.645, 3.093, 8.226], [11.706, 3.57, 9.617], [4.174, 4.925, 4.524], [6.89, 4.061, 2.462], [13.826, 7.541, 9.163], [11.625, 5.884, 9.91], [10.164, 8.217, 13.218], [1.096, 9.921, 7.279], [7.996, 9.848, 4.152], [5.605, 11.798, 10.599], [3.229, 5.935, 10.004], [1.736, 6.501, 8.23], [1.761, 4.735, 2.13], [9.551, 13.262, 5.957], [13.027, 1.556, 11.374], [4.319, 7.025, 12.962]]}}, "structure_relaxed_by_dft": {"cubic_cell_side_angstrom": 13.949, "positions_angstrom": {"As": [[10.743, 3.345, 2.417], [6.358, 2.601, 5.696], [4.246, 6.101, 1.263], [4.965, 1.241, 4.114], [4.17, 9.394, 12.78], [3.512, 3.736, 0.921], [5.373, 6.891, 9.697], [9.025, 7.722, 4.605], [5.745, 0.405, 13.283], [8.145, 0.534, 12.438], [10.733, 13.783, 3.869], [10.424, 2.151, 4.654], [7.893, 4.199, 4.646], [0.019, 8.501, 2.978], [3.459, 3.551, 10.33], [6.137, 5.793, 5.528], [8.179, 10.523, 8.156], [6.237, 6.068, 11.857], [8.502, 2.062, 8.818], [4.038, 0.704, 7.906], [0.002, 10.695, 4.065], [7.466, 12.631, 9.286], [6.513, 10.085, 12.033], [3.011, 1.386, 5.684], [6.71, 3.859, 8.926], [9.423, 6.222, 10.775], [5.769, 3.635, 11.283], [9.279, 12.436, 13.014], [12.326, 1.832, 6.149], [10.916, 13.258, 7.884], [2.471, 10.626, 4.364], [2.81, 6.539, 3.303], [13.065, 13.854, 4.811], [6.653, 6.276, 1.637], [12.956, 10.157, 6.212], [10.394, 6.943, 2.661], [13.101, 12.608, 6.925], [7.902, 0.984, 6.654]], "Se": [[5.696, 12.297, 0.572], [2.583, 8.116, 6.805], [9.648, 8.647, 10.979], [0.548, 9.738, 9.499], [2.355, 11.707, 6.541], [0.493, 1.879, 12.991], [7.812, 3.483, 0.466], [8.474, 8.725, 0.76], [1.173, 4.616, 7.031], [4.24, 10.632, 9.138], [10.491, 10.854, 8.561], [10.125, 5.935, 13.092], [10.951, 10.833, 2.848], [1.379, 9.43, 1.161], [11.97, 7.107, 7.923], [13.656, 2.422, 9.298], [7.926, 0.339, 2.363], [12.869, 13.208, 11.3], [0.646, 3.213, 3.64], [10.94, 2.63, 11.464], [13.287, 12.834, 1.172], [4.646, 13.739, 11.194], [12.104, 9.105, 13.754], [13.84, 5.384, 0.971], [5.908, 12.155, 5.718], [11.082, 1.596, 0.794], [12.009, 5.941, 4.289], [5.75, 9.225, 4.013], [13.218, 6.713, 11.2], [2.764, 12.531, 2.9], [2.2, 12.394, 13.204], [2.322, 6.366, 12.117], [10.066, 3.669, 7.874]], "Si": [[4.965, 9.038, 10.581], [6.811, 7.221, 3.822], [12.801, 4.394, 2.787], [11.782, 8.843, 2.066], [8.095, 11.426, 5.926], [4.72, 3.316, 2.947], [7.974, 12.395, 0.94], [6.154, 13.562, 7.504], [8.804, 1.418, 0.554], [1.345, 11.737, 1.274], [3.236, 3.727, 6.386], [0.233, 13.554, 13.15], [8.796, 10.572, 2.119], [4.564, 3.03, 8.265], [11.681, 3.583, 9.517], [4.128, 4.93, 4.545], [6.878, 4.064, 2.45], [13.846, 7.554, 9.183], [11.613, 5.877, 9.835], [10.126, 8.217, 13.156], [1.124, 9.888, 7.272], [7.993, 9.842, 4.155], [5.661, 11.789, 10.548], [3.233, 5.884, 10.02], [1.769, 6.484, 8.24], [1.695, 4.668, 2.211], [9.633, 13.248, 5.904], [12.966, 1.54, 11.28], [4.325, 7.044, 12.947]]}}, "run_times": ["melt and quench on a learned NEP in LAMMPS, and an anneal on PET-MAD-S 1.6, 6 runs (100 atoms): 1,059 to 1,905 s each on 4 vCPUs (AMD EPYC).", "r²SCAN+rVV10 relaxation in VASP, 6 runs (100 atoms): 368 to 755 s each on 16 vCPUs (AMD EPYC, Intel Xeon).", "r²SCAN response to a field in VASP (100 atoms): 1,552 s on 16 vCPUs (AMD EPYC).", "r²SCAN+rVV10 force constants in VASP (100 atoms): 609 s on 16 vCPUs (AMD EPYC).", "r²SCAN+rVV10 elastic constants in VASP, 6 runs (100 atoms): 642 to 1,315 s each on 16 vCPUs (AMD EPYC, Intel Xeon).", "HSE06 levels in VASP, 4 runs (100 atoms): 108 to 162 s each on 16 vCPUs (AMD EPYC, Intel Xeon).", "r²SCAN optical spectrum in VASP, 4 runs (100 atoms): 531 to 1,189 s each on 16 vCPUs (AMD EPYC).", "r²SCAN response to a field in VASP, with no result, 3 runs: 76 to 6,227 s each on 16 vCPUs (AMD EPYC)."]}